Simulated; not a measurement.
{"formula": "CaLaPdAu", "space_group": "Amm2", "property": "orbital make-up of the electronic states", "method": {"name": "r²SCAN, with Löwdin's projections of the states", "program": "our DFT code", "known_error": "In our tests on 61 crystals, our DFT code and VASP agreed within 0.05 eV on a centre and 1 point on a share nine times in ten, but another choice of orbitals often changes a share by 10 to 60% of itself, and typically moves a centre by 0.1 eV, or by 0.3 for an early metal's d and 0.7 for a metal's p."}, "notes": ["Our DFT code projects the states on free atoms' orbitals, made orthogonal by Löwdin's method, and our own script averages over energy, so counts and shares are approximate.", "A shell's centre is the mean energy of the middle 80% of its filled states, over all its element's atoms, and its marks are the means around their 10% and 90% points. Its count includes its share of the bonds, so a formally empty shell has one too.", "Energies are from the Fermi level, and states are counted down to −12 eV, or −17 for La 5d. A shell may have gaps between its marks, so its centre is a mean and needn't be a level. Weight in a distant band can pull a mark far out, and the centre too.", "Densities of states are of both spins, and are converged to about 5%, except beside narrow peaks and in dips. Those at the Fermi level are averaged over about 0.1 eV, so beside a steep edge they take in its tail.", "The rest of the states lies in shells that aren't named, such as most elements' outer s, or in no orbital, as between the atoms. Most metals' empty p shells aren't projected on, so their neighbours' counts and shares take in part of that weight.", "The empty d shell of Ca is projected on for the shares, and not for the counts.", "The d shells of Ca and La are wide enough to take in part of the neighbours' states, so their weight in the filled states and at the Fermi level can be too high.", "The f shell of La is empty in the free atom, so its count is mixed in from other states, and its weight in the filled states and at the Fermi level depends much on the projection.", "These states are calculated without spin–orbit coupling, which would split Au 5d."], "values": {"filled_shells": {"La 5d": {"electrons_per_atom": 2.3, "centre_eV": -2.24, "lower_mark_eV": -5.2, "upper_mark_eV": -0.2}, "La 4f": {"electrons_per_atom": 0.2, "centre_eV": -2.28, "lower_mark_eV": -5.0, "upper_mark_eV": -0.2}, "Pd 4d": {"electrons_per_atom": 9.4, "centre_eV": -3.12, "lower_mark_eV": -4.2, "upper_mark_eV": -2.6}, "Au 5d": {"electrons_per_atom": 9.7, "centre_eV": -5.02, "lower_mark_eV": -5.3, "upper_mark_eV": -4.0}}, "states_at_the_fermi_level_per_eV_per_atom": 0.64, "mean_states_per_eV_per_atom_in_ranges_from_the_fermi_level": {"−1.5 to 0 eV": 0.34, "−0.3 to 0 eV": 0.62, "0 to 0.3 eV": 0.66, "0 to 1.5 eV": 0.84}, "shares_at_the_fermi_level_percent": {"La 5d": 43, "Ca 3d": 16, "La 4f": 4, "Pd 4d": 4, "Au 5d": 2, "the rest": 32}, "states_at_the_fermi_level_per_eV_per_atom_of_its_element": {"Ca 3d": 0.41, "La 5d": 1.1, "La 4f": 0.1, "Pd 4d": 0.091, "Au 5d": 0.046}}, "structure": {"cell": {"a": 4.5, "b": 4.017, "c": 11.274}, "sites": [["Ca", "2a", 0, 0, 0], ["La", "2b", 0.5, 0, 0.2746], ["Pd", "2a", 0, 0, 0.7241], ["Au", "2b", 0.5, 0, 0.5561]], "relaxed_in": "r²SCAN", "starting_structure": "a calculated one from the Alexandria database"}, "ground_state": {"method": "r²SCAN", "program": "our DFT code", "energy_above_hull_meV_per_atom": 3, "magnetic_order": "none"}, "notes_on_the_results": {"notes": ["Within 1.5 eV of the Fermi level the density of states, per eV and atom and averaged over about 0.1 eV, is highest (1.11) at +1.00 eV. Within 1.5 eV of the Fermi level it is lowest (0.061) at −1.35 eV."]}, "run_times": {"this_property": ["Our DFT code, r²SCAN single point with density of states, 2 runs (4 atoms, 648 k-points, 4,335-point k-mesh for the density of states): 16 to 27 s each on 16 vCPUs (AMD EPYC).", "Of these, the runs added for the analysis of the shells (methods run: r²SCAN) used 7.2 vCPU-minutes.", "Of these, the runs added for the analysis of the Fermi level (methods run: r²SCAN) used 4.3 vCPU-minutes.", "A calculation may also rest on runs that weren't added for it."]}}